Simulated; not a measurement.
{"formula": "Y2PO", "space_group": "Pmmn", "property": "electric field gradients and quadrupole couplings", "method": {"name": "r²SCAN", "program": "dft", "known_error": "In our tests on 74 crystals, 83 quadrupole couplings of various elements lay typically 10% from the measured ones, and within 25% four times in five, though small ones can be far off."}, "notes": ["The gradients are for atoms at rest. Vzz is the tensor's principal value of largest size. A coupling is the size of eQVzz/h, for the isotope's tabulated quadrupole moment Q (Stone, IAEA, INDC(NDS)-0833, 2021). A site's number counts its element's sites in the structure's order."], "caution": "Some of these results are doubtful; see the notes after them.", "structure": {"origin_choice": 2, "cell": {"a": 3.783, "b": 4.139, "c": 10.218}, "sites": [["Y", "2a", 0.25, 0.25, 0.1075], ["Y", "2b", 0.25, 0.75, 0.3983], ["P", "2a", 0.25, 0.25, 0.8287], ["O", "2a", 0.25, 0.25, 0.4798]], "relaxed_in": "r²SCAN", "starting_structure": "a calculated one from the Alexandria database"}, "values": {"sites": {"Y1": {"Vzz_1e21_V_per_m2": 7.56, "asymmetry": 0.01}, "Y2": {"Vzz_1e21_V_per_m2": 2.93, "asymmetry": 0.38}, "P": {"Vzz_1e21_V_per_m2": -1.1, "asymmetry": 0.99}, "O": {"Vzz_1e21_V_per_m2": 1.28, "asymmetry": 0.16, "Vzz_axis": "along c", "isotope": "17O", "quadrupole_coupling_size_MHz": 0.79, "highest_NQR_line_MHz": 0.236}}}, "ground_state": {"method": "r²SCAN", "program": "dft", "energy_above_hull_meV_per_atom": 55, "magnetic_order": "none"}, "notes_on_the_results": {"notes": ["By Löwdin's projections, O's p orbital along the axis of Vzz holds 1.67 electrons, and the two across it 1.67 each on average. These counts move charge from anions to cations, so they compare only between sites with like neighbours, and to about 0.03 electron. In our tests an imbalance of under 0.2 electron followed the gradient poorly.", "At Y1, Y2 and P, a coarser mesh of k-points may change the gradient by up to a quarter, or by 0.04 × 10²¹ V/m² where it is small.", "Where the asymmetry is near 1, Vzz's sign and axis say little."]}, "run_times": {"this_property": ["r²SCAN single point with electric field gradients, 2 runs (8 atoms): 8 s (1,200 k-points) and 15 s (2,496 k-points) on 16 vCPUs (AMD EPYC).", "r²SCAN single point (8 atoms, 540 k-points): 24 s on 4 vCPUs (AMD EPYC).", "Together these used 7.7 vCPU-minutes."]}}